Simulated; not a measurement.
{"formula": "Mg3NiPt2", "space_group": "Cmmm", "property": "relaxed structure and formation energy", "method": {"name": "r²SCAN", "program": "our DFT code", "known_error": "On alloys and other crystals with few anions or none in our tests, it missed measured formation enthalpies by 0.05 eV per atom and volumes by 1.5% on average. Its competing phases and elements may have used any of our builds. Put on one zero, their energies agreed within 0.13 meV per atom in nine of ten, but about one magnetic run in fifty ended in another state."}, "notes": ["A learned potential took the relaxation's first steps, and DFT finished it. No distortion of lower symmetry was looked for, except any that an order of spins or orbitals brings, so the crystal may be unstable against one.", "The values with spin–orbit coupling rest on a further run, with no atom moved. All the others leave it out. In our tests on six compounds, our DFT code and VASP differed by 0.01 eV per atom on average in the coupling's effect on the formation energy.", "The hull is built from a list of measured and predicted phases of these elements, in the same method. Most of those were relaxed by a learned potential and then loosely by DFT, which in a few left the potential's cell as it was.", "In our tests the cohesive energies of 22 transition metals missed by 0.4 eV per atom on average, and a compound carries its elements' errors in proportion.", "The states at the Fermi level are averaged over about 0.1 eV.", "A label such as Mg1 counts that element's sites, in the structure's order.", "The formation energy is relative to hcp Mg, ferromagnetic fcc Ni and fcc Pt.", "Our list of phases has no other structure of this formula, so none was compared."], "structure": {"cell": {"a": 4.153, "b": 12.472, "c": 3.46}, "sites": [["Mg", "2a", 0, 0, 0], ["Mg", "4i", 0, 0.3348, 0], ["Ni", "2c", 0.5, 0, 0.5], ["Pt", "4j", 0, 0.1633, 0.5]], "relaxed_in": "r²SCAN", "before_relaxation": {"source": "a calculated one from the Alexandria database", "space_group": "Cmmm", "cell": {"a": 4.196, "b": 12.597, "c": 3.495}, "sites": [["Mg", "2a", 0, 0, 0], ["Mg", "4i", 0, 0.3347, 0], ["Ni", "2c", 0.5, 0, 0.5], ["Pt", "4j", 0, 0.1633, 0.5]]}}, "values": {"formation_energy_eV_per_atom": -0.648, "energy_above_hull_meV_per_atom": 39, "cohesive_energy_eV_per_atom": 4.17, "band_gap_eV": 0.0, "states_at_fermi_level_per_eV_per_atom": 0.23, "unenhanced_sommerfeld_coefficient_mJ_per_K2_per_mol_of_atoms": 0.55, "density_g_per_cm3": 9.67, "volume_Å3_per_atom": 14.94, "magnetic_order": "none", "formation_energy_with_spin_orbit_eV_per_atom": -0.622, "band_gap_with_spin_orbit_eV": 0.0, "states_at_fermi_level_with_spin_orbit_per_eV_per_atom": 0.24, "dimensions_of_bonding": 3, "is_polar": false, "nearest_neighbours_Å": {"Mg–Pt": 2.67, "Mg–Ni": 2.69}, "neighbours": {"Mg1": "4 Pt at 2.67 Å, 4 Ni at 2.70 Å and 4 Mg at 2.93 Å [cuboctahedron]", "Mg2": "2 Ni at 2.69 Å, 6 Pt (4 at 2.70 and 2 at 2.75 Å) and 4 Mg (2 at 2.93 and 2 at 2.96 Å) [cuboctahedron]", "Ni": "8 Mg (4 at 2.69 and 4 at 2.70 Å) and 4 Pt at 2.91 Å [cuboctahedron]", "Pt": "8 Mg (2 at 2.67, 4 at 2.70 and 2 at 2.75 Å), 2 Ni at 2.91 Å and 2 Pt at 3.00 Å [cuboctahedron]"}, "shortest_distances_of_other_pairs_Å": {"Ni–Ni": 3.46}, "lowest_mixture_of_other_formulas": [{"formula": "Mg3Pt2", "space_group": "C2/c", "share_of_atoms": 0.417, "formation_energy_eV_per_atom": -0.82, "structure_is_from": "our own calculations"}, {"formula": "MgPt", "space_group": "P4/mmm", "share_of_atoms": 0.333, "formation_energy_eV_per_atom": -0.912, "structure_is_by_analogy": true}, {"formula": "MgNi2", "space_group": "P6_3/mmc", "share_of_atoms": 0.25, "formation_energy_eV_per_atom": -0.167, "structure_is_from": "the Materials Project"}], "energy_above_that_mixture_meV_per_atom": 39}, "notes_on_the_results": {"notes": ["No lower state came from starting with parallel or opposed spins."]}, "run_times": {"relaxation_and_ground_state": ["The learned potential PET-OMat, first guess at the structure, which DFT may not use (6 atoms): 9 s on 4 vCPUs (AMD EPYC).", "Our DFT code, r²SCAN single point, 10 runs: from 6 s (6 atoms, 336 k-points, light settings) to 25 s (12 atoms, 192 k-points, spin-polarised, light settings) on 4 vCPUs (AMD EPYC), summing to 2.3 min.", "Our DFT code, r²SCAN single point (12 atoms, 192 k-points, spin-polarised, light settings): 8 s on 16 vCPUs (AMD EPYC).", "Our DFT code, r²SCAN relaxation (6 atoms, 378 k-points, 5 steps): 17 s on 4 vCPUs (AMD EPYC).", "Our DFT code, r²SCAN relaxation (6 atoms, 972 k-points, 5 steps): 15 s on 16 vCPUs (AMD EPYC).", "Our DFT code, r²SCAN single point with band energies (6 atoms, 480 k-points, bands at 375 k-points): 7 s on 16 vCPUs (AMD EPYC).", "Our DFT code, r²SCAN single point with density of states (6 atoms, 288 k-points, 2,304-point k-mesh for the density of states): 13 s on 4 vCPUs (AMD EPYC).", "Our DFT code, r²SCAN+SOC single point with density of states (6 atoms, 288 k-points, 2,304-point k-mesh for the density of states): 20 s on 16 vCPUs (AMD EPYC).", "Together these used 25 vCPU-minutes."]}}